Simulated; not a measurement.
{"what": "The passage of one F atom through monolayer h-BN with a 21.8° tilt boundary of pentagons and heptagons, with N–N bonds.", "series": ["Non-metal atoms through monolayer h-BN with a 21.8° tilt boundary of pentagons and heptagons, with N–N bonds (the atom changes)", "F atoms through openings in monolayer h-BN (the opening changes)"], "method": "Plane-wave PAW DFT in VASP 6.6.1, with Gaussian smearing of 0.01 eV, and a correction of the energy for the cell's dipole. Structures, and every value that names no other method, are from r²SCAN+rVV10 on Γ alone, at its own lattice constant. Structures, paths and vibrations are on quicker settings (450 eV, coarser grids and softer datasets), and the values under energies are single points at 500 eV. At each minimum and top the next lower total moment was tried too. So was the next higher, if the free guest and the empty sheet have that much, if moments were opposed, or if the gap for turning a spin was under 1.2 eV. Where a low-lying state had two or more unpaired electrons on separate atoms, one start with those opposed was tried as well. The values of HSE06+D3(BJ), rev-vdW-DF2, RPBE+D3(0) are single points at those structures, from r²SCAN+rVV10's lowest spin state and any of another total within 0.4 eV, and not their own minima or saddles. D3 is added by the library dftd3, with no three-body term. The periodic cell is neutral, with one guest, and the sheet free-standing, with no substrate or field. Spin is collinear, with no spin–orbit coupling. Energies are static, with no zero-point or thermal terms, except where they say so.", "search": "The learned potential PET-MAD-S 1.6 proposed the structures: it dropped the atom on up to ten spots of each face (or of one, where they're alike) and put it at 16 random places in the sheet, all within 2.3 Å of the defect's middle, and relaxed 8 ways through, of which 2 had their minima relaxed in DFT. The minima and tops given here were then relaxed in r²SCAN+rVV10, with every atom free and the cell fixed, by our own optimiser. A hop's images were roughly relaxed across it, each with a spring to its proposed place, and its saddle was then converged with no spring. A saddle's order was tested only in the guest's own vibrations. The atom was also dropped into the widest channel in r²SCAN+rVV10 itself, and straight over the potential's best landing if that lay within the sheet and no other drop had reached it. The path is the lowest over all those hops, which may be joined through copies by symmetry. Hops that looked far lower than the highest weren't climbed. No path was tried on which the atom stays behind in place of one of the sheet's, or carries one away, so a lower route may exist.", "lab_check": "This kind missed its only measured barrier: r²SCAN+rVV10 gives 4.2 eV for H through flat graphene, four times the 1.0 eV that one lab infers for it (Sun et al., arXiv:1912.09220), perhaps of another process. H's binding to graphene is within 3% of a value inferred from its lifetime on graphite, and Si's bond in graphene's vacancy within 4% of its imaged length. Six of seven observed sites or moments are right. The exception is H on h-BN, which is seen on B in a thin film, and here rests unbonded. Nothing is checked for the chalcogenides, or for a barrier at a defect.", "known_errors": "The search can miss a lower path or minimum. Two random cases that were searched again, harder and from another seed, gave the same within 1 meV, which is too few to say how often. The cell's size is still untested for atoms. The other functionals are at the main one's lattice constant, so part of their spread is strain. In graphene and h-BN, RPBE gains about 0.8 eV for each Å by which the sheet's bonds lengthen in all, which can be most of a low barrier, and rev-vdW-DF2 a third of that. ", "definitions": "A minimum counts if the guest has pulled none of the sheet's atoms from its place and lies within 3.1 Å of the defect's axis, or else only where no other was found. A landing is the lowest such one that an atom dropped from that side relaxed into, which can lie within the sheet, or any lower one on the paths at over 0.5 Å from the middle on that side, if the way from there has the same top. A barrier is the path's top over that landing, so it leaves out the energy to get away again afterwards. The binding energy is the free atom's and the empty sheet's, less that of the deepest minimum that counts, which needn't lie on the path. A height is over the sheet's middle plane, as that lies about the atom. ", "empty_sheet": {"cell": "B48N48", "lattice_constant_A": 2.498, "faces_are_alike": false, "widest_straight_channel_radius_to_the_nuclei_A": 1.57, "buckling_A": 2.19, "cell_moment_muB": 0, "gap_between_the_cells_levels_at_Γ_eV": {"r²SCAN+rVV10": 3.36, "HSE06+D3(BJ)": 4.17}, "about": "The cell holds two opposed boundaries, 9.7 Å apart. Its sides were relaxed beforehand in another program (our DFT code), and scaled to this lattice constant. The second boundary has the other element's like bonds, and the gap can be its."}, "free_atom_moment_muB": {"r²SCAN+rVV10": 1.0, "HSE06+D3(BJ)": 1.0, "rev-vdW-DF2": 1.0, "RPBE+D3(0)": 1.0}, "outcome": "In r²SCAN+rVV10 the top lies 1.1 eV over the free atom, so a landed atom leaves the sheet more easily than it passes, unless leaving has as high a barrier, which wasn't calculated.", "energies": {"barrier_from_above_eV": {"r²SCAN+rVV10": 4.04, "HSE06+D3(BJ)": 4.22, "rev-vdW-DF2": 4.08, "RPBE+D3(0)": 4.01}, "barrier_from_below_eV": {"r²SCAN+rVV10": 4.26, "HSE06+D3(BJ)": 4.47, "rev-vdW-DF2": 4.31, "RPBE+D3(0)": 4.27}, "binding_energy_eV": {"r²SCAN+rVV10": 3.15, "HSE06+D3(BJ)": 2.91, "rev-vdW-DF2": 3.39, "RPBE+D3(0)": 3.17}, "top_over_the_free_atom_eV": {"r²SCAN+rVV10": 1.11, "HSE06+D3(BJ)": 1.55, "rev-vdW-DF2": 0.91, "RPBE+D3(0)": 1.1}, "deepest_minimum_over_half_a_molecule_of_F₂_eV": {"r²SCAN+rVV10": -2.31, "HSE06+D3(BJ)": -2.16, "rev-vdW-DF2": -2.22, "RPBE+D3(0)": -2.19}, "top_over_half_a_molecule_of_F₂_eV": {"r²SCAN+rVV10": 1.95, "HSE06+D3(BJ)": 2.31, "rev-vdW-DF2": 2.09, "RPBE+D3(0)": 2.07}, "deepest_minimum_over_an_adatom_on_the_perfect_sheet_eV": {"r²SCAN+rVV10": -1.52, "HSE06+D3(BJ)": -1.83, "rev-vdW-DF2": -1.31, "RPBE+D3(0)": -1.37}, "top_over_an_adatom_on_the_perfect_sheet_eV": {"r²SCAN+rVV10": 2.74, "HSE06+D3(BJ)": 2.64, "rev-vdW-DF2": 3.0, "RPBE+D3(0)": 2.89}}, "agreement": {"barrier_from_above": "The 4 functionals span 0.21 eV (5% of r²SCAN+rVV10's value), and agree on the sign.", "binding_energy": "The 4 functionals span 0.48 eV (15% of r²SCAN+rVV10's value), and agree on the sign.", "top_over_the_free_atom": "The 4 functionals span 0.64 eV (58% of r²SCAN+rVV10's value), and agree on the sign."}, "the_guest's_vibrations_per_cm": {"about": "Harmonic, and negative where imaginary. The sheet is held still, so the top's lowest, which is taken as the one along the path, can be real. Those under about 100, or 200 for H, are within the noise.", "at_the_landing_from_above": [253, 268, 607], "at_the_top": [-201, 415, 942]}, "what_zero_point_energy_would_add_to_the_barrier_eV": 0.01, "rates": {"about": "Passages a second of an atom at the upper landing, by harmonic transition-state theory with no tunnelling: the prefactor times exp(−barrier/kT). The prefactor has only the guest's own vibrations and zero-point energy, with the sheet held still and soft or imaginary modes taken as at least 50 cm⁻¹, so it's rough, by a factor of ten or more. It leaves out getting away on the far side, and the atom's leaving, pairing or etching the sheet by easier ways.", "at_25_C": {"log10_of_the_prefactor_per_s": 12.3, "log10_of_the_rate_per_s": {"r²SCAN+rVV10": -56.0, "HSE06+D3(BJ)": -59.0, "rev-vdW-DF2": -56.7, "RPBE+D3(0)": -55.5}, "spread_in_decades": 3.5}, "at_400_C": {"log10_of_the_prefactor_per_s": 12.5, "log10_of_the_rate_per_s": {"r²SCAN+rVV10": -17.8, "HSE06+D3(BJ)": -19.1, "rev-vdW-DF2": -18.1, "RPBE+D3(0)": -17.6}, "spread_in_decades": 1.6}}, "landing_from_above": {"height_A": 1.82, "nearest_neighbours_A": {"B": [1.43]}, "moment_in_the_guest's_paw_sphere_muB": 0.03, "guest_bader_charge_e": -0.85, "largest_move_of_a_sheet_atom_A": 0.62, "cell_moment_muB": {"r²SCAN+rVV10": 1.0, "HSE06+D3(BJ)": 1.0, "rev-vdW-DF2": 1.0, "RPBE+D3(0)": 1.0}, "gap_between_the_cells_levels_at_Γ_eV": {"r²SCAN+rVV10": 0.8, "HSE06+D3(BJ)": 1.65}}, "landing_from_below": {"height_A": -1.96, "nearest_neighbours_A": {"B": [1.41]}, "moment_in_the_guest's_paw_sphere_muB": 0.02, "guest_bader_charge_e": -0.85, "largest_move_of_a_sheet_atom_A": 0.59, "cell_moment_muB": {"r²SCAN+rVV10": 1.0, "HSE06+D3(BJ)": 1.0, "rev-vdW-DF2": 1.0, "RPBE+D3(0)": 1.0}, "gap_between_the_cells_levels_at_Γ_eV": {"r²SCAN+rVV10": 0.98, "HSE06+D3(BJ)": 1.85}}, "top_of_the_path": {"height_A": -0.16, "nearest_neighbours_A": {"B": [1.3]}, "moment_in_the_guest's_paw_sphere_muB": 0.06, "guest_bader_charge_e": -0.84, "largest_move_of_a_sheet_atom_A": 1.76, "sheet_bonds_opened": ["B–N from 1.48 to 3.09 Å"], "cell_moment_muB": {"r²SCAN+rVV10": 1.0, "HSE06+D3(BJ)": 1.0, "rev-vdW-DF2": 1.0, "RPBE+D3(0)": 1.0}, "gap_between_the_cells_levels_at_Γ_eV": {"r²SCAN+rVV10": 2.56, "HSE06+D3(BJ)": 3.54}, "energy_of_deforming_the_sheet_alone_eV": 6.61}, "path": {"about": "From above to below, in r²SCAN+rVV10 on the quicker settings. Energies count from the landing from above, and the images' include the smearing's entropy. Images are only roughly relaxed, on springs, and can lie a few per cent over a saddle. Of two humps in a hop that mirror each other only one was climbed.", "steps": [{"minimum_eV": 0.0, "height_A": 1.82, "nearest_neighbours_A": {"B": [1.43]}}, {"hop": "not climbed, as it looked far lower than the highest"}, {"minimum_eV": 0.52, "height_A": 1.78, "nearest_neighbours_A": {"B": [1.43]}}, {"hop": "climbed", "top_eV": 4.05, "images_height_A": [1.78, 1.68, 1.46, 1.08, 0.62, 0.12, -0.16, -0.88, -1.31, -1.48, -1.77], "images_eV": [0.52, 0.64, 1.38, 2.18, 3.06, 3.9, 4.05, 3.11, 2.14, 0.89, 0.09], "images_cell_moment_muB": [1.0, 1.0, 1.0, 1.0, 1.0, 1.0, 1.0, 1.0, 1.0, 1.0, 1.0]}, {"minimum_eV": 0.09, "height_A": -1.77, "nearest_neighbours_A": {"B": [1.42]}}, {"hop": "not climbed, as it looked far lower than the highest"}, {"minimum_eV": -0.22, "height_A": -1.96, "nearest_neighbours_A": {"B": [1.41]}}], "crosses_this_far_from_the_axis_A": 0.9, "higher_paths_tops_eV": [5.1]}, "structures": {"about": "Cartesian positions in Å, from r²SCAN+rVV10, of the guest and then of 30 of the sheet's atoms about its way.", "cell": [[13.247, 0.0, 0.0], [0.0, 19.329, 0.0], [0.0, 0.0, 14.0]], "empty": ["N -3.32 2.40 -0.70", "B -2.83 1.11 -0.95", "N -1.46 0.72 -0.90", "N 0.97 1.36 -0.64", "B -0.44 1.68 -0.65", "N 5.16 -0.72 -0.90", "B -0.01 4.13 -0.19", "N -0.94 3.06 -0.45", "B -2.35 3.40 -0.41", "N 1.41 3.85 -0.25", "B 1.87 2.52 -0.55", "B 3.79 -1.11 -0.94", "B -2.35 -3.40 -0.41", "N 3.30 2.40 -0.70", "N -0.94 -3.06 -0.45", "N 2.93 0.00 -1.08", "B 3.79 1.11 -0.95", "N 5.16 0.72 -0.90", "B -0.01 -4.13 -0.19", "N -1.46 -0.72 -0.90", "B -0.44 -1.68 -0.65", "N 0.97 -1.36 -0.64", "B 1.53 0.00 -0.81", "N 1.41 -3.85 -0.25", "B 1.87 -2.52 -0.54", "N 3.30 -2.40 -0.70", "B 4.27 -3.40 -0.41", "N -3.32 -2.40 -0.70", "B -2.83 -1.11 -0.95", "N -3.70 0.00 -1.08"], "landing_from_above": ["F -0.56 -1.07 1.29", "N -3.33 2.38 -0.76", "B -2.86 1.10 -1.03", "N -1.47 0.69 -0.88", "N 0.96 1.34 -0.61", "B -0.42 1.68 -0.60", "N 5.16 -0.72 -1.00", "B 0.00 4.11 -0.15", "N -0.94 3.03 -0.41", "B -2.35 3.38 -0.41", "N 1.40 3.83 -0.21", "B 1.88 2.50 -0.52", "B 3.78 -1.12 -1.04", "B -2.32 -3.36 -0.20", "N 3.29 2.38 -0.71", "N -0.94 -3.00 -0.15", "N 2.92 -0.01 -1.17", "B 3.78 1.09 -1.01", "N 5.16 0.71 -0.98", "B -0.01 -4.08 -0.02", "N -1.44 -0.66 -0.85", "B -0.42 -1.56 -0.04", "N 0.99 -1.34 -0.55", "B 1.54 -0.03 -0.79", "N 1.41 -3.83 -0.15", "B 1.87 -2.51 -0.52", "N 3.29 -2.40 -0.78", "B 4.27 -3.40 -0.46", "N -3.31 -2.35 -0.57", "B -2.84 -1.10 -0.96", "N -3.70 -0.01 -1.23"], "landing_from_below": ["F -2.63 -1.51 -2.89", "N -3.33 2.32 -0.50", "B -2.89 1.06 -0.92", "N -1.48 0.65 -0.80", "N 0.96 1.34 -0.61", "B -0.44 1.65 -0.53", "N 5.16 -0.71 -0.96", "B -0.01 4.09 -0.07", "N -0.94 3.00 -0.28", "B -2.36 3.34 -0.22", "N 1.40 3.83 -0.18", "B 1.88 2.51 -0.52", "B 3.79 -1.10 -1.00", "B -2.37 -3.34 -0.40", "N 3.29 2.39 -0.71", "N -0.93 -3.03 -0.45", "N 2.92 0.01 -1.14", "B 3.79 1.11 -0.99", "N 5.16 0.72 -0.95", "B -0.01 -4.11 -0.19", "N -1.44 -0.68 -0.98", "B -0.42 -1.69 -0.67", "N 0.97 -1.36 -0.65", "B 1.54 0.00 -0.82", "N 1.41 -3.84 -0.26", "B 1.89 -2.52 -0.57", "N 3.30 -2.39 -0.74", "B 4.28 -3.39 -0.44", "N -3.32 -2.35 -0.74", "B -2.85 -1.19 -1.53", "N -3.72 0.02 -1.32"], "top_of_the_path": ["F 0.79 -0.41 -1.47", "N -3.26 2.37 -0.58", "B -2.76 1.08 -0.90", "N -1.38 0.70 -1.13", "N 1.06 1.78 -1.21", "B -0.39 1.80 -1.00", "N 5.10 -0.70 -0.88", "B 0.03 4.23 -0.28", "N -0.90 3.14 -0.59", "B -2.31 3.43 -0.38", "N 1.46 4.05 -0.38", "B 1.97 2.81 -0.85", "B 3.73 -1.07 -1.21", "B -2.43 -3.51 -0.56", "N 3.39 2.54 -0.87", "N -1.04 -3.28 -0.83", "N 3.02 0.17 -1.46", "B 3.88 1.23 -1.08", "N 5.19 0.73 -0.80", "B -0.06 -4.30 -0.50", "N -1.43 -0.84 -1.22", "B -0.54 -2.04 -1.42", "N 0.72 -2.33 -2.09", "B 1.68 0.54 -1.43", "N 1.37 -4.07 -0.64", "B 1.81 -2.87 -1.31", "N 3.22 -2.43 -1.13", "B 4.20 -3.41 -0.61", "N -3.37 -2.44 -0.77", "B -2.82 -1.15 -1.01", "N -3.66 -0.02 -0.93"]}, "run_times": ["r²SCAN+rVV10 relaxations of the perfect sheet's unit in VASP, at eight lattice constants (2 atoms): 412 s on 8 vCPUs (AMD EPYC).", "r²SCAN+rVV10 relaxation in VASP, with any trials of other spin states, 12 runs (96 to 97 atoms): 945 to 10,439 s each on 16 vCPUs (AMD EPYC, Intel Xeon).", "a search for resting places and paths, by the learned potential PET-MAD-S 1.6 (97 atoms): 1,014 s on 8 vCPUs (AMD EPYC).", "r²SCAN+rVV10 relaxation of one image across its path, in VASP, 20 runs (97 atoms): 1,229 to 4,712 s each on 16 vCPUs (AMD EPYC, Intel Xeon).", "r²SCAN+rVV10 search for a saddle in VASP, with the guest's vibrations and any trials of other spin states there, 2 runs (97 atoms): 3,403 to 4,019 s each on 16 vCPUs (AMD EPYC, Intel Xeon).", "single points in VASP, with any trials of other spin states, by r²SCAN+rVV10, rev-vdW-DF2, RPBE+D3(0), 4 runs (96 to 97 atoms): 620 to 2,889 s each on 16 vCPUs (AMD EPYC, Intel Xeon).", "single points in VASP, with any trials of other spin states, by r²SCAN+rVV10, HSE06+D3(BJ), 4 runs (96 to 97 atoms): 684 to 2,428 s each on 32 vCPUs (AMD EPYC, Intel Xeon).", "single points in VASP, with any trials of other spin states, by r²SCAN+rVV10 (96 atoms): 494 s on 16 vCPUs (AMD EPYC).", "the guest's vibrations by finite differences, in r²SCAN+rVV10, in VASP (97 atoms): 2,257 s on 16 vCPUs (AMD EPYC).", "single points in VASP, with any trials of other spin states, by r²SCAN+rVV10, rev-vdW-DF2, RPBE+D3(0), 2 runs (1 to 2 atoms): 221 to 411 s each on 8 vCPUs (AMD EPYC).", "single points in VASP, with any trials of other spin states, by r²SCAN+rVV10, HSE06+D3(BJ), 2 runs (1 to 2 atoms): 192 to 314 s each on 8 vCPUs (AMD EPYC).", "single points in VASP, with any trials of other spin states, by r²SCAN+rVV10 (1 atoms): 207 s on 8 vCPUs (AMD EPYC).", "r²SCAN+rVV10 relaxation in VASP, with any trials of other spin states (2 atoms): 161 s on 8 vCPUs (Intel Xeon)."]}